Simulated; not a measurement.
{"formula": "RhSF", "space_group": "P3m1", "property": "point defect", "of": {"defect": "interstitial S"}, "method": {"name": "r²SCAN+rVV10 supercell at one k-point, searched from several starting structures in PBEsol, corrected for its size, and set against HSE06's band edges", "program": "VASP 6.6.1, with our DFT code for the band edges and the permittivity, and pydefect 0.10.1 for the correction"}, "notes": ["Charges from 0 to −2 were calculated, in a supercell of 54 atoms whose images lie 9.8 Å apart. There, at one mean-value k-point, away from Γ, VASP relaxed twelve defect structures with PBEsol, and then, with r²SCAN+rVV10, the best at each charge that the defect held. A relaxation stops, often at its first step in the second functional, once it is predicted to gain under 4 meV more in the first or 8 meV in the second, and that gain is counted. One that runs out of steps may have up to 50 meV left. The size correction (after Kumagai and Oba) uses a static permittivity of 5.0 to 17.5 by axis.", "F₂ is taken as no richer than at 1000 K and 1 bar, and all else is at 0 K.", "The remaining notes are on the crystal's structure and ground state.", "In our tests on compounds of Rh, Ir, Pd, Pt or Au with oxygen or a halogen, the gap in r²SCAN+rVV10 was typically 30 to 50% narrower than HSE06's, which may itself be too wide."], "values": {"host_band_gap_eV": 2.05, "stable_charges": [0, -1], "further_charges_may_be_stable": true, "transition_levels": [{"charges": "0/-1", "above_valence_band_eV": 1.94, "below_conduction_band_eV": 0.1}], "formation_energy_with_fermi_level_at_valence_band_top_eV": {"0": 2.55, "-1": 4.5, "-2": 7.07}, "formation_energy_with_fermi_level_in_mid_gap_eV": 2.55, "growth_for_these_energies": {"favours_the_defect": "most", "chemical_potentials_from_elements_at_0_K_eV": {"S": -0.37}, "in_equilibrium_with": ["solid Rh₂S₃ from the Materials Project", "solid SF₆ from the Materials Project"]}, "opposite_growth": {"chemical_potentials_from_elements_at_0_K_eV": {"S": -1.21}, "in_equilibrium_with": ["elemental Rh", "solid RhF₃ from the Materials Project"], "adds_to_formation_energy_eV": 0.84}, "unpaired_electrons": {"0": 0, "-1": 1}}, "structure": {"cell": {"a": 3.276, "c": 4.817}, "sites": [["Rh", "1a", 0, 0, 0], ["S", "1b", "1/3", "2/3", 0.2467], ["F", "1c", "2/3", "1/3", 0.7524]], "relaxed_in": "r²SCAN+rVV10", "starting_structure": "a guess, made by putting other elements into another crystal's structure, and relaxing or resizing it with learned potentials"}, "ground_state": {"method": "r²SCAN+rVV10", "program": "our DFT code", "energy_above_hull_meV_per_atom": 0, "magnetic_order": "none"}, "notes_on_the_results": {"notes": ["Aligned by the mean electrostatic potential, HSE06's valence-band top lies 0.64 eV below r²SCAN+rVV10's, and its conduction-band bottom 0.24 eV above r²SCAN+rVV10's, whose gap is 1.17 eV with the supercell's settings. Unless it is said below, a deep level stays put while those edges move, so its depth changes by that edge's shift.", "At a charge of −1, with one unpaired electron, it has 1 F at 1.91 Å, 2 Rh at 2.30 Å and 1 S at 2.63 Å, and one F atom has moved 1.5 Å away from it. At a charge of 0, it has 1 F at 1.72 Å, and one F atom has moved 1.4 Å away from it.", "At a charge of −2 it or the atoms near it can rearrange, but the best such structure that was found misses being stable by 0.53 eV where it comes nearest: it has 3 Rh at 2.28 Å, 3 F at 2.57 to 2.60 Å and 1 S at 2.70 Å, and 3 F atoms have moved 0.7 to 0.8 Å away from it.", "From its element at 0 K, whatever else that would form, it costs 0.37 eV less.", "This method has missed carriers that trap themselves on low-spin Co in its oxides, so it may miss one on Rh here, and a level near a band edge may in truth be deeper. No run was made at a positive charge, since the search stops where PBEsol shows no level of the defect's own for more holes, so such a state isn't ruled out.", "The level (0/−1) lies inside r²SCAN's own conduction band, and would leave the gap if it moved with that edge to HSE06's. The level (0/−1) lies so near the conduction-band bottom that the charge −1 may not be stable. Each charge's spin was chosen at a k-point that splits degenerate levels, and in PBEsol unless another came close there, so a higher one may be the true one. Only its likeliest places were calculated, so a lower one may have been missed. Only the nearest neighbours are listed, so longer bonds may be left out."], "on_the_method": {"known_error": "This sort of defect wasn't checked systematically, but donors' levels deeper than 0.1 eV were 0.4 eV from measured ones on average, and anion vacancies' 0.6 eV; formation energies were 0.5 eV off for Schottky and Frenkel pairs, nearly all in halides, and a like calculation of neutral oxygen vacancies was 0.8 eV off."}}, "run_times": {"this_property": ["Our DFT code, r²SCAN single point, 2 runs (3 atoms): 3 s (972 k-points) and 4 s (240 k-points) on 4 vCPUs.", "Our DFT code, r²SCAN single point with band energies, 3 runs (3 atoms, 240 k-points): from 3 s (bands at 17 k-points) to 6 s (bands at 193 k-points) on 4 vCPUs (AMD EPYC), summing to 13 s.", "Our DFT code, HSE06 single point with band energies (3 atoms, 384 k-points, bands at 3 k-points): 14 s on 16 vCPUs (Intel Xeon).", "Our DFT code, r²SCAN single point with band energies (3 atoms, 450 k-points, bands at 4 k-points): 7 s on 4 vCPUs (Intel Xeon).", "Our DFT code, r²SCAN DFPT Γ-point phonons, permittivity and Born charges with their ground state (3 atoms, 384 k-points, further k-points of its own for the field's response): 19 s on 4 vCPUs (Intel Xeon).", "pydefect, finite-size charge corrections, 6 runs: 2 to 3 s each on 4 vCPUs, summing to 14 s.", "Its runs, timed or not, include those on the perfect crystal, and any on an element, but not those behind its hull of competing phases."]}}